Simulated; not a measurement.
{"formula": "YPd2Cu3", "space_group": "P6/mmm", "property": "orbital make-up of the electronic states", "method": {"name": "r²SCAN, with Löwdin's projections of the states", "program": "our DFT code", "known_error": "In our tests on 61 crystals, our DFT code and VASP agreed within 0.05 eV on a centre and 1 point on a share nine times in ten, but another choice of orbitals often changes a share by 10 to 60% of itself, and typically moves a centre by 0.1 eV, or by 0.3 for an early metal's d and 0.7 for a metal's p."}, "notes": ["Our DFT code projects the states on free atoms' orbitals, made orthogonal by Löwdin's method, and our own script averages over energy, so counts and shares are approximate.", "A shell's centre is the mean energy of the middle 80% of its filled states, over all its element's atoms, and its marks are the means around their 10% and 90% points. Its count includes its share of the bonds, so a formally empty shell has one too.", "Energies are from the Fermi level, and states are counted down to −12 eV, or −17 for Y 4d. A shell may have gaps between its marks, so its centre is a mean and needn't be a level. Weight in a distant band can pull a mark far out, and the centre too.", "Densities of states are of both spins, and are converged to about 5%, except beside narrow peaks and in dips. Those at the Fermi level are averaged over about 0.1 eV, so beside a steep edge they take in its tail.", "The d shell of Y is wide enough to take in part of the neighbours' states, so its weight in the filled states and at the Fermi level can be too high."], "caution": "Some of these results are doubtful; see the notes after them.", "structure": {"cell": {"a": 5.053, "c": 4.275}, "sites": [["Y", "1a", 0, 0, 0], ["Pd", "2c", "1/3", "2/3", 0], ["Cu", "3g", 0.5, 0, 0.5]], "relaxed_in": "r²SCAN", "starting_structure": "a calculated one from the Alexandria database"}, "values": {"filled_shells": {"Y 4d": {"electrons_per_atom": 1.9, "centre_eV": -3.05, "lower_mark_eV": -5.4, "upper_mark_eV": -0.5}, "Pd 4d": {"electrons_per_atom": 9.4, "centre_eV": -3.36, "lower_mark_eV": -5.0, "upper_mark_eV": -1.6}, "Cu 3d": {"electrons_per_atom": 9.7, "centre_eV": -2.93, "lower_mark_eV": -4.3, "upper_mark_eV": -1.8}}, "states_at_the_fermi_level_per_eV_per_atom": 0.31, "mean_states_per_eV_per_atom_in_ranges_from_the_fermi_level": {"−1.5 to 0 eV": 0.5, "−0.3 to 0 eV": 0.25, "0 to 0.3 eV": 0.41, "0 to 1.5 eV": 0.52}, "shares_at_the_fermi_level_percent": {"Y 4d": 25, "Cu 3d": 16, "Pd 4d": 12, "the rest": 47}, "states_at_the_fermi_level_per_eV_per_atom_of_its_element": {"Y 4d": 0.46, "Pd 4d": 0.11, "Cu 3d": 0.096}}, "ground_state": {"method": "r²SCAN", "program": "our DFT code", "energy_above_hull_meV_per_atom": 18, "magnetic_order": "none"}, "notes_on_the_results": {"notes": ["Within 1.5 eV of the Fermi level the density of states, per eV and atom and averaged over about 0.1 eV, is highest (1.54) at the lower end of that range. Within 1.5 eV of the Fermi level it is lowest (0.25) at −0.10 eV.", "The rest of the states lies in shells that aren't named, such as most elements' outer s, or in no orbital, as between the atoms. At the Fermi level it is so large that the named shells are a poor description. Most metals' empty p shells aren't projected on, so their neighbours' counts and shares take in part of that weight."]}, "run_times": {"this_property": ["Our DFT code, r²SCAN single point with density of states (6 atoms, 8×8×8 k-mesh, 15×15×15 k-mesh for the density of states): 28 s on 4 vCPUs (AMD EPYC)."]}}